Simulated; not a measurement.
{"formula": "Ti6CoIr5", "space_group": "Cmmm", "property": "Mössbauer parameters", "of": {"nucleus": "193Ir"}, "method": {"name": "r²SCAN", "program": "dft", "known_error": "These runs use the DFT code's usual PAW data, as the ground state did."}, "notes": ["The hyperfine field rests on the calculated magnetic order, leaves out its orbital and dipolar parts, which can be as large, and isn't given as a value. It has hardly been tested at this nucleus, and may be several times off.", "Spin–orbit coupling is left out, which can move the gradients at and beside Ir. In our tests it moved some heavy elements' by next to nothing, and Bi's in Bi₂Se₃ by over half.", "The gradients are those of the magnetic state, whose order, uneven filling of the orbitals or slight distortion can give a site a gradient or an asymmetry that the structure's symmetry forbids.", "Where the asymmetry is near 1, the signs and Vzz's axis say little.", "The remaining notes are on the crystal's structure and ground state.", "r²SCAN puts the magnetic metals Cr, Fe and Co too low in energy beside many of their compounds, so one that has been made can seem unstable, most of all where that element is among its competing phases.", "r²SCAN can give a metal moments that are too large, or that the real one lacks, and can choose the wrong order."], "structure": {"cell": {"a": 4.193, "b": 12.583, "c": 6.669}, "sites": [["Ti", "4k", 0, 0, 0.2424], ["Ti", "8n", 0, 0.3345, 0.2473], ["Co", "2b", 0.5, 0, 0], ["Ir", "2c", 0.5, 0, 0.5], ["Ir", "4i", 0, 0.1652, 0], ["Ir", "4j", 0, 0.1676, 0.5]], "relaxed_in": "r²SCAN", "starting_structure": "a calculated one from the Alexandria database"}, "values": {"sites": {"Ir1": {"isomer_shift_mm_per_s": 1.44, "quadrupole_splitting_mm_per_s": -0.16, "Vzz_1e21_V_per_m2": -0.91, "asymmetry": 0.92, "Vzz_axis": "along b", "contact_hyperfine_field_T": null}, "Ir2": {"isomer_shift_mm_per_s": 1.9, "quadrupole_splitting_mm_per_s": 1.66, "Vzz_1e21_V_per_m2": 10.7, "asymmetry": 0.01, "Vzz_axis": "along c", "contact_hyperfine_field_T": null}, "Ir3": {"isomer_shift_mm_per_s": 1.25, "quadrupole_splitting_mm_per_s": 1.32, "Vzz_1e21_V_per_m2": 8.54, "asymmetry": 0.04, "Vzz_axis": "along c", "contact_hyperfine_field_T": null}}, "mean_isomer_shift_mm_per_s": 1.55}, "ground_state": {"method": "r²SCAN", "program": "dft", "energy_above_hull_meV_per_atom": 29, "magnetic_order": "antiferromagnetic"}, "notes_on_the_results": {"notes": ["The parameters are for atoms at rest. Velocities are for the γ ray of 73 keV. The splitting has the sign of eQVzz, for the ground level's tabulated quadrupole moment Q of +751 mb (Stone, IAEA, INDC(NDS)-0833, 2021). A site's number counts its element's sites in the structure's order.", "At Ir1 the calculation gives a contact hyperfine field of zero.", "At Ir2 the calculation gives a contact hyperfine field of size 27.0 T.", "At Ir3 the calculation gives a contact hyperfine field of zero.", "By Löwdin's projections in the DFT code, Ir1's d orbitals hold 7.97 electrons, and dxy + dx²−y² − (dxz + dyz)/2 − dz² is 0.00, with z along the axis of Vzz; Ir2's d orbitals hold 7.99 electrons, and dxy + dx²−y² − (dxz + dyz)/2 − dz² is −0.10, with z along the axis of Vzz; Ir3's d orbitals hold 8.02 electrons, and dxy + dx²−y² − (dxz + dyz)/2 − dz² is −0.09, with z along the axis of Vzz. These counts move charge from anions to cations, so they compare only between sites with like neighbours, and to about 0.03 electron. A positive imbalance makes Vzz more positive, but uneven p orbitals, which aren't counted, often outweigh it.", "The isomer shift is against Ir metal, from the density at the nucleus by a straight line that is fitted to the measured shifts of 7 sites. So few sites make the known error itself unsure, and five of them are complex ions, which we calculated in salts of our own choice."]}, "run_times": {"this_property": ["r²SCAN single point with electric field gradients (24 atoms, 576 k-points, spin-polarised): 4.5 min on 16 vCPUs (Intel Xeon).", "r²SCAN single point with electric field gradients on a coarser k-mesh as a check (24 atoms, 288 k-points, spin-polarised): 2.3 min on 16 vCPUs (Intel Xeon).", "r²SCAN single point (24 atoms, 288 k-points, spin-polarised): 99 s on 16 vCPUs (AMD EPYC).", "Together these used 2.2 vCPU-hours."]}}